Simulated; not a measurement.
{"material": "amorphous Ta₀.₉Nb₀.₁O₂.₁₄N₀.₂₄ on monolayer WSe₂", "family": "amorphous insulators on monolayer channels", "design": {"channel": "WSe2", "host": "Ta", "guest": "Nb", "share": 0.1, "nitrogen": 0.1}, "what": "one periodic stack of amorphous Ta₀.₉Nb₀.₁O₂.₁₄N₀.₂₄ and monolayer WSe₂, with two interfaces", "formula": "Nb4Ta31W12H8N9O78Se24", "method": "A stack is periodic, with one perfect trigonal prismatic sheet of 12 formula units between the two faces of a film of the insulator. The film was melted and quenched alone by the learned potential PET-MAD, with every mass set to 25 u, and four hydrogens on each face, which extra anions balance (two H₂O in an oxide). Restraints kept it within 21 Å, the anions apart, and each hydrogen on an anion near its face. That potential, with D3's dispersion, laid the sheet on the film and set the stack's height. Then r²SCAN+rVV10 relaxed its atoms for up to about eight steps at Γ, and r²SCAN at one other k-point lined up the sheet and the film's middle by the potentials at their atoms. The insulator's edges are medians over 6 cells of the glass alone, which PET-MAD quenched and r²SCAN relaxed. They are from PBE0 with 1/ε∞ of exact exchange, in one snapshot of PET-MAD's zero-point and 300 K vibrations. The sheet is cut from the 2H crystal, as r²SCAN+rVV10 relaxes that. Its edges are the free sheet's in HSE06, each moved as spin–orbit coupling moves r²SCAN's. The code is our DFT code, but for the crystal, the spin–orbit shifts and the glass's ε∞, which are VASP's.", "check_against_measurements": {"summary": "This method failed its check, against 20 barriers for holes by photoemission on MoS₂ and WS₂ of one or more layers. A change of insulator was 1.31 eV off (root mean square), where 0.5 was allowed and predicting no change gives 1.28. The values were 1.0 eV off, and the worst, one each of TiO₂ and ZnO, 2.5 eV. Three changes of channel on silica were 0.95 eV off, against 0.57. Six conduction edges by internal photoemission were from 0.4 eV too low to 1.4 eV too high. These figures are from before hydrogen was tethered to the anions in the melt. The channel's gap, which the barrier for electrons subtracts, is unchecked, as are the density, the permittivity and the bonds.", "properties": {}}, "caveats": ["The barriers rest on the dipoles of the film's faces, which the potential and the assumed amount of hydrogen set, and the standard errors leave that out. The potential feels no long-range field, and nothing keeps a film unpolarised. So a stack's barriers are for the film's middle, between faces whose own can differ by 2 eV. An insulator that is grown on a sheet may meet it quite differently, and its screening of the sheet's gap isn't included.", "A stack has a gap if r²SCAN gives it over 0.3 eV at its one k-point. The others are averaged in, and the mean is unsound if they are the majority.", "By our own rule, a cell is partly crystallised if its cations' strongest Bragg peak is over half a perfect crystal's. Glassy ones have 0.15 to 0.4 of it, and some lie between.", "The hybrid's gaps of these glasses can miss those of real films by about 2 eV either way. Silica's is 9.9 eV against a measured 8.9 (Afanas'ev and Stesmans, 2000).", "The quick quench leaves defects in some films, such as molecules of water, or silicon with under four anions."], "this_stack": {"electron_barrier_ev": -0.256, "hole_barrier_ev": 3.085, "r2scan_gap_at_one_k_point_ev": 1.269}, "mean_of_all_stacks": {"electron_barrier_ev": 0.077, "hole_barrier_ev": 2.743, "percent_with_a_gap": 87.5}, "partly_crystallised": false, "strongest_bragg_peak_of_the_cations": 0.253, "closest_pair_across_without_hydrogen": {"atoms": "Se–O", "angstrom": 2.83}, "hydrogens_on_no_anion": 0, "oxygens_with_two_or_more_hydrogens": 1, "quench_ps": 13.8, "structure_from_learned_potential": {"lattice_angstrom": [[11.424, 0.0, 0.0], [-5.712, 9.894, 0.0], [0.0, 0.0, 25.828]], "sites_fractional": [["W", 0.1308, 0.6344, 0.071], ["Se", 0.7999, 0.3033, 0.005], ["Se", 0.8001, 0.3034, 0.1336], ["W", 0.2983, 0.9687, 0.0699], ["Se", 0.9674, 0.6367, 0.0053], ["Se", 0.9648, 0.6364, 0.1347], ["W", 0.1336, 0.1372, 0.069], ["Se", 0.8007, 0.8041, 0.005], ["Se", 0.799, 0.8032, 0.1334], ["W", 0.2997, 0.4702, 0.0695], ["Se", 0.9666, 0.1372, 0.0047], ["Se", 0.9676, 0.1387, 0.1328], ["W", 0.4659, 0.803, 0.0703], ["Se", 0.1339, 0.4714, 0.0051], ["Se", 0.1336, 0.4687, 0.1346], ["W", 0.466, 0.3026, 0.069], ["Se", 0.1332, 0.9692, 0.0051], ["Se", 0.1323, 0.9704, 0.1339], ["W", 0.633, 0.6371, 0.0689], ["Se", 0.3003, 0.3038, 0.0047], ["Se", 0.3002, 0.3033, 0.1336], ["W", 0.8003, 0.9709, 0.0695], ["Se", 0.4661, 0.6379, 0.005], ["Se", 0.4671, 0.6367, 0.1339], ["W", 0.6333, 0.1361, 0.0694], ["Se", 0.2962, 0.7995, 0.0075], ["Se", 0.2988, 0.803, 0.1346], ["W", 0.8008, 0.4707, 0.0693], ["Se", 0.4658, 0.1347, 0.0054], ["Se", 0.4662, 0.1363, 0.1336], ["W", 0.9665, 0.8029, 0.0696], ["Se", 0.6336, 0.4697, 0.0049], ["Se", 0.6323, 0.4702, 0.1326], ["W", 0.9679, 0.305, 0.0691], ["Se", 0.6325, 0.9691, 0.0056], ["Se", 0.634, 0.9705, 0.1341], ["O", 0.3446, 0.832, 0.7268], ["Ta", 0.1448, 0.452, 0.3056], ["Ta", 0.8215, 0.0902, 0.4061], ["O", 0.3117, 0.5894, 0.4264], ["O", 0.3769, 0.3472, 0.5318], ["Ta", 0.7058, 0.8248, 0.504], ["O", 0.6076, 0.6111, 0.7559], ["O", 0.1434, 0.1826, 0.5762], ["O", 0.6609, 0.7429, 0.5759], ["O", 0.8515, 0.4024, 0.5327], ["Ta", 0.3297, 0.7451, 0.284], ["O", 0.3302, 0.4958, 0.7173], ["O", 0.4136, 0.8187, 0.3535], ["O", 0.0569, 0.7292, 0.3516], ["N", 0.0633, 0.5857, 0.7695], ["O", 0.9329, 0.2133, 0.5406], ["O", 0.018, 0.734, 0.4651], ["O", 0.7421, 0.9871, 0.6436], ["O", 0.1389, 0.7891, 0.8873], ["O", 0.2118, 0.3784, 0.3666], ["O", 0.9413, 0.0421, 0.4447], ["O", 0.197, 0.6164, 0.6801], ["Ta", 0.17, 0.9152, 0.3307], ["O", 0.5306, 0.0926, 0.2824], ["Ta", 0.9932, 0.0872, 0.2851], ["O", 0.5938, 0.2999, 0.3425], ["Ta", 0.8287, 0.573, 0.6328], ["O", 0.5444, 0.678, 0.3777], ["O", 0.6722, 0.0805, 0.3657], ["Ta", 0.5808, 0.0216, 0.4914], ["N", 0.6436, 0.4445, 0.4908], ["Ta", 0.8132, 0.1313, 0.6978], ["Ta", 0.1254, 0.4216, 0.4326], ["O", 0.5147, 0.3749, 0.7052], ["O", 0.9321, 0.7196, 0.8135], ["O", 0.0753, 0.4986, 0.8729], ["Nb", 0.0078, 0.6238, 0.5221], ["N", 0.9851, 0.1727, 0.7195], ["O", 0.9191, 0.234, 0.8392], ["O", 0.429, 0.9112, 0.9178], ["O", 0.2449, 0.8568, 0.2789], ["O", 0.1474, 0.4498, 0.5848], ["N", 0.1229, 0.9446, 0.7484], ["N", 0.5006, 0.9876, 0.8161], ["O", 0.1169, 0.0189, 0.2891], ["O", 0.3363, 0.0242, 0.3635], ["Ta", 0.9944, 0.8887, 0.4516], ["O", 0.5064, 0.456, 0.3092], ["Nb", 0.497, 0.4683, 0.4832], ["O", 0.5336, 0.6521, 0.488], ["O", 0.4304, 0.4072, 0.4173], ["Ta", 0.4614, 0.768, 0.416], ["O", 0.2426, 0.2354, 0.7828], ["Ta", 0.2524, 0.6302, 0.751], ["O", 0.5953, 0.1699, 0.5298], ["O", 0.7456, 0.6011, 0.2483], ["Ta", 0.9431, 0.3797, 0.7954], ["O", 0.3003, 0.0441, 0.8445], ["O", 0.0686, 0.2782, 0.2715], ["O", 0.9337, 0.6879, 0.6875], ["O", 0.0651, 0.9402, 0.3871], ["O", 0.5645, 0.7363, 0.6817], ["O", 0.4168, 0.4729, 0.6231], ["N", 0.1655, 0.7255, 0.5568], ["Ta", 0.3291, 0.8922, 0.8636], ["O", 0.1455, 0.5867, 0.2634], ["O", 0.2357, 0.2521, 0.6714], ["Ta", 0.4139, 0.504, 0.3563], ["Ta", 0.6311, 0.7878, 0.7679], ["O", 0.6048, 0.1092, 0.68], ["O", 0.6659, 0.9723, 0.7416], ["N", 0.3367, 0.5702, 0.3022], ["Ta", 0.95, 0.3534, 0.582], ["Ta", 0.5142, 0.539, 0.6918], ["Ta", 0.0331, 0.1286, 0.5168], ["N", 0.6541, 0.9082, 0.4459], ["O", 0.8029, 0.7699, 0.4611], ["O", 0.4235, 0.204, 0.618], ["Nb", 0.3209, 0.2929, 0.6032], ["O", 0.5583, 0.1702, 0.4335], ["Ta", 0.7021, 0.32, 0.4789], ["Ta", 0.533, 0.1247, 0.3594], ["O", 0.4178, 0.8828, 0.4598], ["O", 0.0764, 0.5054, 0.3658], ["O", 0.7718, 0.5836, 0.3576], ["Ta", 0.4951, 0.9916, 0.7423], ["O", 0.8257, 0.8522, 0.7445], ["O", 0.4456, 0.7109, 0.7773], ["O", 0.8806, 0.0393, 0.3423], ["O", 0.605, 0.9257, 0.5466], ["O", 0.8744, 0.6463, 0.5652], ["O", 0.9587, 0.2711, 0.4037], ["O", 0.6822, 0.8287, 0.8377], ["O", 0.8861, 0.998, 0.2343], ["Ta", 0.2114, 0.6306, 0.6079], ["O", 0.7586, 0.1598, 0.4655], ["O", 0.8701, 0.2573, 0.6404], ["Ta", 0.6816, 0.4705, 0.3006], ["O", 0.8137, 0.272, 0.7451], ["Ta", 0.1716, 0.2976, 0.7309], ["O", 0.1372, 0.4229, 0.7735], ["O", 0.1406, 0.2983, 0.4757], ["Ta", 0.9494, 0.7936, 0.7481], ["O", 0.8687, 0.4629, 0.835], ["O", 0.9852, 0.5301, 0.614], ["Nb", 0.5444, 0.2414, 0.6729], ["Ta", 0.5976, 0.8296, 0.6163], ["Ta", 0.0435, 0.6417, 0.8387], ["O", 0.6822, 0.5937, 0.65], ["O", 0.0711, 0.5114, 0.4791], ["O", 0.4007, 0.7416, 0.606], ["N", 0.4281, 0.1232, 0.7349], ["O", 0.8696, 0.9611, 0.5357], ["O", 0.8514, 0.4496, 0.3066], ["O", 0.8327, 0.431, 0.4243], ["O", 0.7161, 0.3819, 0.647], ["Ta", 0.9207, 0.5464, 0.3667], ["O", 0.6268, 0.3191, 0.2418], ["O", 0.257, 0.7239, 0.8229], ["Ta", 0.2752, 0.0882, 0.7776], ["O", 0.1145, 0.0136, 0.4984], ["O", 0.4564, 0.8206, 0.2372], ["H", 0.5259, 0.0161, 0.264], ["H", 0.6893, 0.3347, 0.2138], ["H", 0.5874, 0.2189, 0.2553], ["H", 0.7662, 0.6754, 0.2256], ["H", 0.5874, 0.0369, 0.8371], ["H", 0.1702, 0.5276, 0.8757], ["H", 0.9613, 0.2566, 0.8727], ["H", 0.6204, 0.8201, 0.8648]]}, "structure_after_r2scan": {"lattice_angstrom": [[11.424, 0.0, 0.0], [-5.712, 9.894, 0.0], [0.0, 0.0, 25.828]], "sites_fractional": [["W", 0.0924, 0.6451, 0.07], ["Se", 0.7598, 0.3129, 0.004], ["Se", 0.7613, 0.3132, 0.1323], ["W", 0.2594, 0.9792, 0.0698], ["Se", 0.9274, 0.6464, 0.0043], ["Se", 0.9258, 0.6457, 0.134], ["W", 0.0929, 0.1456, 0.0689], ["Se", 0.7601, 0.8131, 0.0045], ["Se", 0.759, 0.812, 0.1335], ["W", 0.2601, 0.4795, 0.0689], ["Se", 0.9268, 0.1459, 0.0038], ["Se", 0.9273, 0.1482, 0.133], ["W", 0.4272, 0.8133, 0.0696], ["Se", 0.0945, 0.4813, 0.0041], ["Se", 0.0934, 0.4781, 0.1339], ["W", 0.4265, 0.312, 0.0688], ["Se", 0.0935, 0.9787, 0.0045], ["Se", 0.0925, 0.9795, 0.1341], ["W", 0.5924, 0.6455, 0.0687], ["Se", 0.2598, 0.3124, 0.0042], ["Se", 0.26, 0.3123, 0.1335], ["W", 0.7603, 0.9804, 0.0692], ["Se", 0.4262, 0.6472, 0.0042], ["Se", 0.4264, 0.6454, 0.1337], ["W", 0.5928, 0.1451, 0.0687], ["Se", 0.2581, 0.8116, 0.0064], ["Se", 0.26, 0.8124, 0.1347], ["W", 0.7598, 0.4804, 0.0686], ["Se", 0.4255, 0.1442, 0.0043], ["Se", 0.4271, 0.1463, 0.1339], ["W", 0.9268, 0.8125, 0.0692], ["Se", 0.5927, 0.4791, 0.0039], ["Se", 0.5923, 0.4793, 0.1333], ["W", 0.9283, 0.3137, 0.0682], ["Se", 0.5933, 0.9787, 0.0044], ["Se", 0.5944, 0.9806, 0.134], ["O", 0.3597, 0.822, 0.718], ["Ta", 0.1557, 0.4577, 0.3063], ["Ta", 0.829, 0.0854, 0.4058], ["O", 0.3268, 0.5882, 0.4275], ["O", 0.3804, 0.3578, 0.5337], ["Ta", 0.7179, 0.8263, 0.5065], ["O", 0.6244, 0.613, 0.7567], ["O", 0.1574, 0.1715, 0.5758], ["O", 0.6744, 0.7446, 0.5784], ["O", 0.8684, 0.4011, 0.5346], ["Ta", 0.3457, 0.752, 0.2851], ["O", 0.3512, 0.49, 0.7195], ["O", 0.425, 0.8239, 0.3561], ["O", 0.085, 0.7362, 0.3511], ["N", 0.0638, 0.5352, 0.7599], ["O", 0.9515, 0.2132, 0.5433], ["O", 0.0232, 0.7237, 0.456], ["O", 0.7546, 0.9822, 0.6488], ["O", 0.1016, 0.7312, 0.8828], ["O", 0.226, 0.3796, 0.3664], ["O", 0.9478, 0.0356, 0.4455], ["O", 0.218, 0.6014, 0.6777], ["Ta", 0.1881, 0.9248, 0.3297], ["O", 0.5478, 0.1044, 0.2853], ["Ta", 0.0052, 0.0912, 0.2853], ["O", 0.6125, 0.3121, 0.3471], ["Ta", 0.8505, 0.5717, 0.6305], ["O", 0.5607, 0.6865, 0.3793], ["O", 0.6825, 0.0854, 0.368], ["Ta", 0.5968, 0.0241, 0.4929], ["N", 0.6487, 0.4384, 0.495], ["Ta", 0.8254, 0.1303, 0.703], ["Ta", 0.139, 0.4128, 0.4307], ["O", 0.5393, 0.3749, 0.7045], ["O", 0.9297, 0.6885, 0.7959], ["O", 0.0765, 0.4686, 0.8629], ["Nb", 0.0188, 0.6156, 0.5145], ["N", 0.0044, 0.2065, 0.7321], ["O", 0.9424, 0.2045, 0.8406], ["O", 0.3992, 0.8691, 0.9113], ["O", 0.2664, 0.869, 0.279], ["O", 0.1611, 0.4471, 0.5824], ["N", 0.1404, 0.9421, 0.7507], ["N", 0.4436, 0.9889, 0.8082], ["O", 0.1332, 0.0273, 0.2888], ["O", 0.3499, 0.0368, 0.3649], ["Ta", 0.001, 0.8845, 0.449], ["O", 0.5304, 0.4701, 0.3126], ["Nb", 0.5063, 0.4708, 0.4857], ["O", 0.5456, 0.6553, 0.4905], ["O", 0.4429, 0.4136, 0.4194], ["Ta", 0.4715, 0.7699, 0.4178], ["O", 0.2778, 0.2269, 0.7824], ["Ta", 0.2637, 0.6146, 0.7488], ["O", 0.6169, 0.172, 0.5335], ["O", 0.7703, 0.6163, 0.2535], ["Ta", 0.9692, 0.3421, 0.7921], ["O", 0.2645, 0.0172, 0.8544], ["O", 0.0774, 0.2825, 0.274], ["O", 0.9605, 0.7062, 0.6803], ["O", 0.0681, 0.935, 0.384], ["O", 0.5746, 0.732, 0.6825], ["O", 0.4331, 0.4731, 0.6252], ["N", 0.1699, 0.713, 0.5525], ["Ta", 0.2862, 0.8582, 0.8636], ["O", 0.1629, 0.5932, 0.2635], ["O", 0.2384, 0.2527, 0.6708], ["Ta", 0.4309, 0.5124, 0.3581], ["Ta", 0.6413, 0.7855, 0.7699], ["O", 0.6198, 0.1055, 0.6763], ["O", 0.6661, 0.9685, 0.7457], ["N", 0.3493, 0.5782, 0.3065], ["Ta", 0.9617, 0.3501, 0.5852], ["Ta", 0.5404, 0.5385, 0.6911], ["Ta", 0.0459, 0.1238, 0.5175], ["N", 0.6662, 0.9092, 0.4475], ["O", 0.8122, 0.7659, 0.4646], ["O", 0.4355, 0.206, 0.6146], ["Nb", 0.3319, 0.2925, 0.605], ["O", 0.5712, 0.1718, 0.4368], ["Ta", 0.7144, 0.3205, 0.4814], ["Ta", 0.5469, 0.135, 0.3611], ["O", 0.4309, 0.8833, 0.463], ["O", 0.0885, 0.5048, 0.3677], ["O", 0.797, 0.6002, 0.3628], ["Ta", 0.4976, 0.984, 0.7367], ["O", 0.8374, 0.8633, 0.7411], ["O", 0.4562, 0.7107, 0.7799], ["O", 0.8883, 0.0375, 0.3428], ["O", 0.6233, 0.9296, 0.5484], ["O", 0.8897, 0.6357, 0.5622], ["O", 0.97, 0.2663, 0.4044], ["O", 0.6996, 0.8246, 0.8383], ["O", 0.902, 0.0063, 0.2337], ["Ta", 0.2239, 0.6259, 0.6058], ["O", 0.7732, 0.1612, 0.4665], ["O", 0.8886, 0.2515, 0.6443], ["Ta", 0.7068, 0.4851, 0.3049], ["O", 0.7993, 0.2424, 0.7503], ["Ta", 0.2037, 0.3006, 0.737], ["O", 0.1839, 0.4223, 0.785], ["O", 0.1514, 0.289, 0.4748], ["Ta", 0.9606, 0.802, 0.7407], ["O", 0.8709, 0.4242, 0.8259], ["O", 0.0051, 0.527, 0.6193], ["Nb", 0.557, 0.2351, 0.6699], ["Ta", 0.6094, 0.8303, 0.6187], ["Ta", 0.025, 0.5996, 0.8262], ["O", 0.7039, 0.5952, 0.6505], ["O", 0.0862, 0.5059, 0.4769], ["O", 0.4128, 0.7427, 0.604], ["N", 0.4314, 0.116, 0.7238], ["O", 0.8829, 0.9599, 0.5385], ["O", 0.8708, 0.4612, 0.3139], ["O", 0.8493, 0.4397, 0.4303], ["O", 0.7346, 0.3826, 0.6439], ["Ta", 0.9432, 0.563, 0.3736], ["O", 0.6483, 0.3352, 0.2466], ["O", 0.2397, 0.715, 0.8109], ["Ta", 0.2967, 0.07, 0.7828], ["O", 0.1224, 0.0036, 0.4965], ["O", 0.475, 0.8273, 0.2401], ["H", 0.5476, 0.0317, 0.2656], ["H", 0.6996, 0.3465, 0.215], ["H", 0.6065, 0.2353, 0.2585], ["H", 0.7637, 0.6579, 0.2221], ["H", 0.5119, 0.0658, 0.8312], ["H", 0.1711, 0.4968, 0.8667], ["H", 0.9701, 0.2221, 0.8763], ["H", 0.6573, 0.8222, 0.8708]]}, "definitions": "The barrier for holes is the channel's valence edge less the insulator's, and that for electrons is the insulator's conduction edge less the channel's. By our own rule, the glass's valence edge passes over one filled level for every 20 anions, which in oxides usually puts it 0.2 to 0.7 eV under the highest, and with nitrogen can put it further. Its conduction edge passes over up to as many empty levels that are spread over fewer than ten atoms.", "run_times": ["r²SCAN and HSE06 on the channel in our DFT code, 2 runs (3 to 12 atoms): 24 to 45 s each on 16 vCPUs (AMD EPYC, Intel Xeon).", "melt, quench and vibrations of the glass with PET-MAD, 6 runs (98 atoms): 1,876 to 2,404 s each on 4 vCPUs (AMD EPYC).", "r²SCAN relaxation of the glass in our DFT code, 6 runs (98 atoms): 237 to 510 s each on 16 vCPUs (AMD EPYC, Intel Xeon).", "levels of the glass in our DFT code, once with HSE06 and twice with dielectric-dependent PBE0, 6 runs (98 atoms): 251 to 741 s each on 16 vCPUs (AMD EPYC, Intel Xeon).", "melt and quench of the film with PET-MAD, 16 runs (130 atoms): 997 to 2,521 s each on 4 vCPUs (AMD EPYC, Intel Xeon).", "relaxation of the sheet on the film with PET-MAD and D3, 16 runs (166 atoms): 310 to 931 s each on 4 vCPUs (AMD EPYC, Intel Xeon).", "r²SCAN+rVV10 relaxation of the stack in our DFT code, 16 runs (166 atoms): 125 to 437 s each on 16 vCPUs (AMD EPYC, Intel Xeon)."]}